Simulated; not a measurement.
{"formula": "AgInF4", "space_group": "Cmmm", "property": "relaxed structure and formation energy", "method": {"name": "r²SCAN", "program": "dft", "known_error": "On oxides and halides in our tests, it missed measured formation enthalpies by 0.07 eV per atom and volumes by 1% on average. Its competing phases and elements may have used any of our builds. Put on one zero, their energies agreed within 0.13 meV per atom in nine of ten, but about one magnetic run in fifty ended in another state."}, "notes": ["A learned potential took the relaxation's first steps, and DFT finished it. No distortion of lower symmetry was looked for, except any that an order of spins or orbitals brings, so the crystal may be unstable against one.", "The hull is built from a list of measured and predicted phases of these elements, in the same method. Most of those were relaxed by a learned potential and then loosely by DFT, which in a few left the potential's cell as it was.", "In our tests the cohesive energies of 22 transition metals missed by 0.4 eV per atom on average, and a compound carries its elements' errors in proportion.", "A label such as F1 counts that element's sites, in the structure's order.", "The formation energy is relative to fcc Ag, tetragonal In and F₂ molecules.", "r²SCAN puts Cu's and Ag's filled d levels too high, so such a compound's gap is typically 1 to 2 eV too narrow, and can close."], "structure": {"cell": {"a": 7.474, "b": 7.681, "c": 3.363}, "sites": [["Ag", "2a", 0, 0, 0], ["In", "2c", 0.5, 0, 0.5], ["F", "4h", 0.2296, 0, 0.5], ["F", "4i", 0, 0.3277, 0]], "relaxed_in": "r²SCAN", "before_relaxation": {"source": "a calculated one from the Alexandria database", "space_group": "Cmmm", "cell": {"a": 7.551, "b": 7.906, "c": 3.427}, "sites": [["Ag", "2a", 0, 0, 0], ["In", "2c", 0.5, 0, 0.5], ["F", "4h", 0.2279, 0, 0.5], ["F", "4i", 0, 0.3303, 0]]}}, "values": {"formation_energy_eV_per_atom": -2.214, "energy_above_hull_meV_per_atom": 60, "cohesive_energy_eV_per_atom": 3.68, "band_gap_eV": 1.44, "gap_is_direct": true, "least_direct_gap_eV": 1.44, "density_g_per_cm3": 5.14, "volume_Å3_per_atom": 16.09, "magnetic_order": "none", "dimensions_of_bonding": 3, "is_polar": false, "nearest_neighbours_Å": {"In–F": 2.02, "Ag–F": 2.4}, "neighbours": {"Ag": "6 F (4 at 2.40 and 2 at 2.52 Å) [AgF₆ octahedron]", "In": "6 F (2 at 2.02 and 4 at 2.14 Å) [InF₆ octahedron, angles 76 to 104°]", "F1": "1 In at 2.02 Å and 2 Ag at 2.40 Å", "F2": "2 In at 2.14 Å (104° apart) and 1 Ag at 2.52 Å"}, "shortest_distances_of_other_pairs_Å": {"Ag–Ag": 3.36, "In–In": 3.36}, "lowest_mixture_of_other_formulas": [{"formula": "Ag2InF5", "space_group": "Pnma", "share_of_atoms": 0.667, "formation_energy_eV_per_atom": -2.009, "structure_is_from": "Alexandria"}, {"formula": "InF3", "space_group": "R-3c", "share_of_atoms": 0.333, "formation_energy_eV_per_atom": -2.804, "structure_is_from": "the Materials Project"}], "energy_above_that_mixture_meV_per_atom": 60}, "notes_on_the_results": {"notes": ["Through its 6 F, Ag shares edges with 2 Ag, and corners with 8 In. Through its 6 F, In shares edges with 2 In, and corners with 8 Ag.", "Another structure of this formula, one from OQMD in space group P2_1/c, lies 41 meV per atom below the crystal. That structure has a formation energy of −2.255 eV per atom and 14.7 Å³ per atom, and is listed with 12 atoms in its primitive cell. On its own mesh of k-points, that structure's gap is 1.2 eV in r²SCAN.", "No moments survive from a start with parallel spins.", "The band gap is direct, at Γ. The valence bands are as high at the zone-boundary point k = (0, 1, 0), to within 0.01 eV. Here k is in the reciprocal axes of the conventional cell."]}, "run_times": {"relaxation_and_ground_state": ["The learned potential PET-MAD, first guess at the structure, which DFT may not use (6 atoms): 12 s on 4 vCPUs (Intel Xeon).", "r²SCAN single point (6 atoms, 90 k-points, spin-polarised): 9 s on 4 vCPUs (AMD EPYC).", "r²SCAN relaxation, 2 runs (6 atoms): 8 s (90 k-points, 6 steps) and 9 s (384 k-points, 2 steps) on 4 vCPUs (AMD EPYC).", "r²SCAN single point with band energies, 2 runs (6 atoms, 90 k-points): 5 s (bands at 8 k-points) and 8 s (bands at 97 k-points) on 4 vCPUs (AMD EPYC).", "Together these used 3.4 vCPU-minutes."]}}